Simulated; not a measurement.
{"title": "Diffusion of La through NiAl, by Ni vacancies", "series": ["Guests in NiAl, on the Ni site", "La in intermetallic compounds, on a host atom's site"], "method": "Plane-wave PAW DFT in our DFT code, in a neutral periodic cell of the ideal crystal, of fixed size, at 0 K, with no zero-point energy or spin–orbit coupling. The learned potential PET-OMat-S 1.0 proposed starting structures, and gives none of the values. r²SCAN relaxed them with quicker settings: a 2×2×2 k-mesh, a smearing of 0.2 eV, coarser grids, larger cores for a host's late metals, and plane waves that fade out around 390 eV. r²SCAN's energies are single points at those structures, on a 6×6×6 mesh (interpolated from a coarser one) with that cutoff at 510 eV and a search for lower electronic and magnetic states, and are extrapolated from a smearing of 0.1 eV to none. PBEsol, RPBE and optB86b-vdW gave single points on the coarse mesh, with spin only where r²SCAN has moments and with those structures stretched to each one's own lattice, and take r²SCAN's correction for the mesh.", "search": "The potential found 7 forms and tried 57 paths between them. r²SCAN then made 7 relaxations, screened the saddles that could matter by single points, and made 6 climbing-image elastic bands, from bent starts. No saddle's vibrations were calculated. The search allows one vacancy, within 5.2 Å of the guest, and at most one host atom on a wrong site, so it leaves out clusters of vacancies. This is diffusion through the perfect lattice, while in a real film grain boundaries are often much faster.", "definitions": "The migration barrier is the highest saddle of the lowest path found on which the guest can travel without end, over the defect's lowest form. The pair has to travel as a whole, so the vacancy must also get round the guest, or leave it and come back. A binding energy is positive where the two attract. The activation energies are the highest saddle over the lone guest on its site, with and without the cost of making the vacancy, and hold at low temperature while few guests are paired. But where a vacancy costs less than the binding energy, most guests on these sites are paired in equilibrium, so the one with equilibrium vacancies counts from the pair, and equals the migration barrier. Clusters aren't allowed for. A guest that prefers another sort of site has to pay that difference too. A removed host atom goes to a reservoir at either of two limits. Each is where the host meets that pure element (face-centred cubic Ni; face-centred cubic Al) or, if that comes first, where the other element's vacancies cost nothing. Each method has its own limits, which are named as in r²SCAN. These are outer bounds, which ignore antisites, the host's other compounds and any that the guest would form. A relaxation volume is by how much the defect would swell a free crystal, and directions are on the conventional cell's three axes.", "known_errors": "Against measurements, the main method's activation energies with equilibrium vacancies, taken at a pure element's chemical potential or midway between the two and not at these records' narrower limits, were 51% off on average (2.25 eV, and at worst 101% too high, for Mo in MoSi₂) for 10 cases in TiC, ZrC, NbC, NiAl, MoSi₂, TiSi₂, CoSi₂ and TiN, and 9 were too high. That misses our mark for the values. The other functionals erred alike. The cell's size and the search's limits explain a part. The rest, which wasn't tested, is probably that real samples are off stoichiometry, and diffuse by clusters of defects or along boundaries. So diffusion in a real film may be many decades faster. The barrier wasn't checked apart from the other terms. In tests, a final mesh 1.6 times as dense moved 9 barriers by 0.01 eV on average (0.4% of their size, and 0.03 eV at most), and 21 vacancies' formation energies by 0.03 eV on average (1.4% of their size, and 0.13 eV at most). Cells of twice the size moved 14 barriers by 0.09 eV on average (3.0% of their size, and 0.39 eV at most), and 12 vacancies' formation energies by 0.07 eV on average (2.3% of their size, and 0.29 eV at most). VASP in our DFT code's place moved 7 barriers by 0.01 eV on average (0.3% of their size, and 0.02 eV at most), and 4 vacancies' formation energies by 0.01 eV on average (0.3% of their size, and 0.02 eV at most). The search can miss a lower path or form. Of 53 routes that a test searched again, twice as hard and with other potentials, 4 ended with a saddle or a resting form over 0.1 eV lower, and 2 with one that much higher, by up to 23% of the barrier. Binding energies are less sure in proportion. The denser mesh moved 7 of them by 0.03 eV on average (9% of their size, and 0.06 eV at most), and the larger cells moved 10 by 0.04 eV (10%, and 0.14 eV at most).", "doubts": ["Some of these results are doubtful; see the notes after them."], "host": {"name": "NiAl", "structure": "CsCl type", "space_group": "Pm-3m (221)", "r²SCAN lattice constants, Å": [2.864, 2.864, 2.864], "r²SCAN bulk modulus, GPa": 176, "supercell": "108 sites, at least 12.15 Å from their images", "formation energy, eV per atom": {"r²SCAN": -0.67, "PBEsol": -0.67, "RPBE": -0.64, "optB86b-vdW": -0.66}, "r²SCAN mean Bader charges, e": {"Ni": -1.94, "Al": 1.94}, "r²SCAN chemical potentials, in eV from the pure elements'": {"Ni-rich": {"Ni": 0.0, "Al": -1.35}, "Al-rich (where Ni vacancies cost nothing)": {"Ni": -1.06, "Al": -0.29}}}, "values": {"migration barrier, eV": {"r²SCAN": 2.78, "PBEsol": 2.42, "RPBE": 2.32, "optB86b-vdW": 2.37}, "vacancy's formation energy, eV": {"against pure Ni": {"r²SCAN": 1.06, "PBEsol": 1.12, "RPBE": 1.04, "optB86b-vdW": 1.06}, "Ni-rich": {"r²SCAN": 1.06, "PBEsol": 1.12, "RPBE": 1.04, "optB86b-vdW": 1.06}, "Al-rich (where Ni vacancies cost nothing)": {"r²SCAN": 0.0, "PBEsol": 0.0, "RPBE": 0.0, "optB86b-vdW": 0.0}}, "activation energy with equilibrium vacancies, eV": {"Ni-rich": {"r²SCAN": 2.78, "PBEsol": 2.44, "RPBE": 2.32, "optB86b-vdW": 2.37}, "Al-rich (where Ni vacancies cost nothing)": {"r²SCAN": 2.78, "PBEsol": 2.42, "RPBE": 2.32, "optB86b-vdW": 2.37}}, "r²SCAN binding energy of a pair 4.05 Å apart, partly with the quicker settings, eV": 0.33, "the path's highest hop that moves the guest": {"in which": "an atom of Al moves 2.73 Å, an atom of Al moves 2.73 Å and the guest moves 1.19 Å", "its top over the lowest pair, eV": {"r²SCAN": 2.78, "PBEsol": 2.42, "RPBE": 2.32, "optB86b-vdW": 2.37}}, "directions": "That barrier is for travel in all three dimensions."}, "rates": {"about": "Each is log₁₀ of a rate in s⁻¹, as ν exp(−E/kT) with that functional's energy. ν is 4.5 THz, the frequency in a sine-shaped well of the limiting hop's r²SCAN height, length and mass. That leaves out the entropy and the number of equivalent hops, which can add two or more decades, and an error of 0.1 eV is 0.75 decades at 400 °C.", "one pair's passages over the highest saddle": {"100 °C": {"r²SCAN": -24.8, "PBEsol": -20.1, "RPBE": -18.6, "optB86b-vdW": -19.3}, "400 °C": {"r²SCAN": -8.1, "PBEsol": -5.5, "RPBE": -4.7, "optB86b-vdW": -5.1}, "800 °C": {"r²SCAN": -0.4, "PBEsol": 1.3, "RPBE": 1.8}}}, "the lowest form, in r²SCAN": {"form": "The guest lies off the sites, 0.93 Å from the nearest. Empty or shared sites: Al (0.9 Å from the guest), Ni (1.5 Å from the guest). An atom of Al (3.1 Å from the guest) stands on a site of Ni.", "guest's nearest atoms' distances, Å": {"Ni": [2.58, 2.58, 2.59, 2.96, 2.96, 2.97], "Al": [2.78, 2.78, 2.78, 3.13, 3.33, 3.33, 3.33]}, "guest's Bader charge, e": 0.87, "guest's Bader volume, Å³": 19.3, "guest's moment, μB": 0.0, "relaxation volume, Å³": 21.7, "atoms around the guest (x y z from it, Å)": "Ni 1.02 -1.02 2.15; Ni -2.15 -1.01 -1.02; Ni 1.01 2.15 -1.02; Al -0.67 0.67 -2.62; Al -0.67 -2.62 0.67; Al 2.62 0.67 0.67; Ni 0.91 1.99 1.99; Ni -2.00 -0.91 1.99; Ni -2.00 2.00 -0.91; Al -1.81 1.81 1.80; Al 2.32 -2.32 0.55; Al -0.55 -2.32 -2.32; Al 2.32 0.55 -2.32"}, "the highest saddle, in r²SCAN": {"on a hop in which": "an atom of Al moves 2.73 Å, an atom of Al moves 2.73 Å and the guest moves 1.19 Å", "guest's nearest atoms' distances, Å": {"Ni": [2.55, 2.55, 2.55, 2.56, 2.8, 2.8], "Al": [2.78, 2.85, 2.85, 3.0, 3.0, 3.01, 3.01]}, "guest's moment, μB": 0.0, "relaxation volume, Å³": 27.2, "atoms around the guest (x y z from it, Å)": "Ni 1.20 1.60 1.59; Ni 1.17 1.60 -1.61; Ni 1.17 -1.61 1.60; Ni 1.20 -1.60 -1.59; Al 2.78 0.00 0.00; Ni -1.91 -1.44 1.44; Ni -1.91 1.44 -1.44; Al -2.56 -0.89 -0.89; Al -2.56 0.89 0.89; Al -0.42 0.00 2.97; Al -0.42 0.00 -2.97; Al -0.42 2.98 0.00; Al -0.42 -2.98 0.00"}, "path": {"about": "Energies here are r²SCAN's with the quicker settings, over form A, which is the lowest with the final ones. These hops can be repeated without end, and each round advances the guest by 2.03 Å along [1 1 0] on average.", "forms": {"A": {"energy, eV": 0.0, "form": "The guest lies off the sites, 0.93 Å from the nearest. Empty or shared sites: Al (0.9 Å from the guest), Ni (1.5 Å from the guest). An atom of Al (3.1 Å from the guest) stands on a site of Ni."}, "B": {"energy, eV": 0.26, "form": "The guest is on a site of Al, 0.66 Å from its centre. Empty or shared site: Ni (1.8 Å from the guest). An atom of Al (2.9 Å from the guest) stands on a site of Ni."}, "C": {"energy, eV": 0.95, "form": "The guest is on a site of Ni, 0.02 Å from its centre. Empty site: Ni (4.1 Å from the guest)."}}, "hops": [{"from": "A", "to": "B", "in which": "an atom of Ni moves 3.24 Å", "top, eV": 2.6}, {"from": "B", "to": "C", "in which": "an atom of Al moves 2.21 Å and the guest moves 1.83 Å", "top, eV": 1.04}, {"from": "C", "to": "B", "in which": "an atom of Al moves 2.21 Å and the guest moves 1.83 Å", "top, eV": 1.04}, {"from": "B", "to": "B", "in which": "an atom of Al moves 2.73 Å, an atom of Al moves 2.73 Å and the guest moves 1.19 Å", "top, eV": 2.77}, {"from": "B", "to": "A", "in which": "an atom of Ni moves 3.24 Å", "top, eV": 2.6}]}, "notes_on_the_results": {"doubts": ["In r²SCAN the guest and a vacancy on the Ni sites still attract by 0.33 eV when 4.05 Å apart. If that comes from the cell's size, that site's solution, binding and activation energies are off by up to as much.", "The host's atoms are arranged otherwise in the lowest pair than round the lone vacancy. The other methods take r²SCAN's choice for each, which may itself make their binding energies differ."]}, "run_times": ["r²SCAN relaxation of the perfect supercell, in our DFT code (108 atoms): 32 s on 16 vCPUs (AMD EPYC).", "r²SCAN single points at the full cutoff, on the fine mesh with a search for lower electronic states, and on the coarse mesh, in our DFT code, 2 runs (107 to 108 atoms): 1,017 to 1,197 s each on 16 vCPUs (AMD EPYC).", "single points in PBEsol, RPBE, optB86b-vdW, in our DFT code, 2 runs (107 to 108 atoms): 82 to 93 s each on 8 vCPUs (AMD EPYC).", "relaxations of a reference crystal or molecule in each functional, in our DFT code, 8 runs (1 to 4 atoms): 6 to 32 s each on 8 vCPUs (AMD EPYC, Intel Xeon).", "a search for forms and paths with the learned potential PET-OMat-S 1.0, which only proposes structures (107 atoms): 449 s on 8 vCPUs (AMD EPYC).", "a stretch of the search for the lowest path, which is many r²SCAN relaxations and elastic bands, in our DFT code (107 atoms): 103 s on one H100.", "r²SCAN single points at the full cutoff, on the fine mesh with a search for lower electronic states, and on the coarse mesh, in our DFT code, 4 runs (107 to 108 atoms): 46 to 62 s each on one H100.", "single points in PBEsol, RPBE, optB86b-vdW, in our DFT code, 2 runs (107 to 108 atoms): 11 to 19 s each on one H100.", "a search for single sites' forms with the learned potential PET-OMat-S 1.0, which only proposes structures, 2 runs (107 to 108 atoms): 55 to 409 s each on 4 vCPUs (AMD EPYC, Intel Xeon).", "r²SCAN relaxations of one site, in our DFT code, 2 runs (107 to 108 atoms): 25 to 37 s each on 8 vCPUs (AMD EPYC)."]}